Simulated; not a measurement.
{"formula": "Mn2P5O15", "space_group": "P2/c", "property": "band gap", "method": {"name": "HSE06, without phonons or spin–orbit coupling", "program": "dft", "known_error": "In our tests on 44 magnetic insulators of 3d metals, HSE06 missed the measured gap, mostly an edge of absorption, by 0.7 eV on average, and was usually too wide."}, "notes": ["The least direct gap is taken within one spin.", "HSE06 can hold up moments and open a false gap in a compound that is really a metal, as many with one d electron or a mixed valence are.", "Coordinates of k are in the reciprocal axes of the conventional cell.", "The remaining notes are on the crystal's structure and ground state.", "r²SCAN+U can choose the wrong magnetic order, or give one to a crystal that really has none."], "caution": "The crystal's structure or ground state is in some doubt; see the notes after the results.", "structure": {"cell": {"a": 5.326, "b": 8.012, "c": 13.317, "beta": 105.34}, "sites": [["Mn", "4g", 0.0862, 0.2141, 0.4721], ["P", "2e", 0, 0.4298, 0.25], ["P", "4g", 0.3441, 0.3279, 0.8907], ["P", "4g", 0.5069, -0.0121, 0.8598], ["O", "2f", 0.5, 0.0897, 0.25], ["O", "4g", 0.0626, 0.3366, 0.1628], ["O", "4g", 0.1464, 0.312, 0.9507], ["O", "4g", 0.2408, 0.4476, 0.7932], ["O", "4g", 0.2122, 0.0217, 0.5835], ["O", "4g", 0.3458, 0.1541, 0.828], ["O", "4g", 0.368, 0.1303, 0.4119], ["O", "4g", 0.3827, 0.3722, 0.5575]], "relaxed_in": "r²SCAN+U (U = 1.7 eV on Mn)", "starting_structure": "a calculated one from the Materials Project"}, "values": {"band_gap_eV": 0.1, "gap_type": "indirect", "valence_top_at": "Γ", "conduction_bottom_at": "zone-boundary point k = (0, 0.5, 0)", "least_direct_gap_eV": 0.16, "least_direct_gap_at": "Γ", "sizes_of_the_largest_moments_within_atomic_spheres_μB": {"Mn": 3.78}}, "ground_state": {"method": "r²SCAN+U", "program": "dft", "energy_above_hull_meV_per_atom": 32, "band_gap_eV": 0.0, "magnetic_order": "ferromagnetic", "kind_of_order_is_decided_in_this_method": false}, "notes_on_the_results": {"notes": ["Both edges belong to the majority spin.", "The remaining notes are on the crystal's structure and ground state.", "The crystal's relaxation moved far from the starting structure.", "The magnetic order is undecided, since the lowest states are too close to rank with confidence.", "The ground state's Fermi level lies about 0.3 eV above a gap of about 0.5 eV, with 2 electrons between them for every 44 atoms, and about 0.2 eV below a gap of about 3.8 eV, with 2 holes between them for every 44 atoms. A functional without exact exchange, or a high symmetry, can spread out a carrier that the real crystal traps.", "The crystal comes out as a metal with its U, which suits insulators: a U favours moments, and an order of charges or orbitals that would open a gap can be missed."]}, "run_times": {"this_property": ["HSE06 single point with band energies, 3 runs (44 atoms, 30 k-points, spin-polarised): from 1.9 min to 2.0 min (both of those: bands at 10 k-points) on 32 vCPUs (AMD EPYC), summing to 5.8 min.", "PBEsol+U single point, 2 runs (44 atoms, 6 k-points, spin-polarised): 10 to 11 s each on 4 vCPUs.", "PBEsol+U search for the lowest filling of the orbitals (44 atoms, 6 k-points, spin-polarised, light settings): 2.8 min on 4 vCPUs (AMD EPYC 9R45).", "Together these used 3.3 vCPU-hours."]}}